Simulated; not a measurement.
{"formula": "Li2Ca3N6", "space_group": "Pmma", "property": "magnetic ground state among collinear orders", "method": {"name": "r²SCAN", "program": "dft", "known_error": "On metals with no moment on V to Ni or in an f shell in our tests, it told rightly whether a magnet has a net moment or is an antiferromagnet in 4 of 7, gave moments to 7 of 18 that have no magnetic order, and made weak magnets' moments several times too large. Its competing phases and elements may have used one too. Put on one zero, their energies agreed within 0.13 meV per atom in nine of ten, but about one magnetic run in fifty ended in another state."}, "notes": ["The moments are spins alone, and a site's is that within a sphere whose radius is about 0.4 of its atom's shortest bond.", "A label such as N1 counts that element's sites, in the structure's order.", "The polarisation is averaged over about 0.1 eV."], "caution": "Some of these results are doubtful; see the notes after them.", "structure": {"cell": {"a": 4.778, "b": 14.042, "c": 8.1}, "sites": [["Li", "4g", 0, 0.167, 0], ["Li", "4h", 0, 0.3326, 0.5], ["Ca", "2e", 0.25, 0, 0.1801], ["Ca", "2f", 0.25, 0.5, 0.6811], ["Ca", "4k", 0.25, 0.1615, 0.6615], ["Ca", "4k", 0.25, 0.3407, 0.1583], ["N", "4k", 0.25, 0.0463, 0.8928], ["N", "4k", 0.25, 0.1738, 0.2328], ["N", "4k", 0.25, 0.2188, 0.3726], ["N", "4k", 0.25, 0.2805, 0.8738], ["N", "4k", 0.25, 0.3276, 0.7339], ["N", "4k", 0.25, 0.4539, 0.3926]], "relaxed_in": "r²SCAN", "starting_structure": "a measured one from the Crystallography Open Database"}, "values": {"magnetic_order": "ferrimagnetic", "kind_of_order_is_decided_in_this_method": false, "net_moment_μB_per_formula_unit": 0.2, "magnetisation_T": 0.017, "site_moments_μB": {"N1": [0.14, -0.03], "N2": [0.15, -0.15], "N3": [0.15, -0.15], "N4": [0.03, -0.03], "N5": [0.03, -0.03], "N6": [0.17, -0.12]}, "spin_polarisation_at_fermi_level_percent": 9, "list_of_orders": [{"order": "weak moments (0.1 μB on N)", "energy_meV_per_magnetic_atom": -1.6}, {"order": "weak moments (no moment on N)", "energy_meV_per_magnetic_atom": -1.2}, {"order": "parallel spins (0.1 μB on N)", "energy_meV_per_magnetic_atom": 0}]}, "ground_state": {"method": "r²SCAN", "program": "dft", "energy_above_hull_meV_per_atom": 74}, "notes_on_the_results": {"notes": ["By their coarse meshes of k-points, the list's energies can be several meV off.", "The crystal's structure is within 0.1 Å of space group P6_3/mcm.", "The magnetic order is undecided, since the lowest states are too close to rank with confidence. One of them has a net moment of 0.6 μB per formula unit, and the values are for another. Spins are parallel out to 1.30 Å, and opposed in all of the N6–N6 pairs at 2.96 Å and in all of the N1–N2 pairs at 3.15 Å. DFT often gives a metal weak moments that the real one lacks, so this one's may not be real.", "No state is clearly lower than this one, of those found from 12 collinear starts. The list's distances and energies, per magnetic atom, are from rougher runs with fewer k-points, on the structure relaxed from parallel spins. With the two compared states relaxed and with the full k-points, the best other state whose large spins aren't parallel, which has no moments, lies 7.6 meV per magnetic atom higher. The list leaves out the state without moments, which lies at +6.3. One rougher run, whose opposed spins are slight within the atomic spheres, ended 2.0 meV per magnetic atom below parallel spins, and isn't counted among the other states. So parallel spins may lead by less or not at all. The atoms that count as magnetic here are 7/12 of the N.", "In its magnetic order, a distortion shifts atoms by up to 0.02 Å, which is averaged out in the structure that is given."]}}